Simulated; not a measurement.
{"formula": "CuIrS2", "space_group": "C2/m", "property": "Mössbauer parameters", "of": {"nucleus": "193Ir"}, "method": {"name": "r²SCAN", "program": "dft", "known_error": "These runs use's own PAW data, which differ from the ground state's."}, "notes": ["Spin–orbit coupling is left out, which can move the gradients at and beside Ir. In our tests it moved some heavy elements' by next to nothing, and Bi's in Bi₂Se₃ by over half.", "The remaining notes are on the crystal's structure and ground state.", "r²SCAN puts Cu's and Ag's filled d levels too high, so such a compound's gap is typically 0.6 to 1.1 eV too narrow, and can close."], "structure": {"cell": {"a": 12.203, "b": 3.566, "c": 6.3, "beta": 103.26}, "sites": [["Cu", "4i", 0.0248, 0, 0.2808], ["Ir", "4i", 0.2466, 0, 0.2446], ["S", "4i", 0.1547, 0, 0.8676], ["S", "4i", 0.3556, 0, 0.6094]], "relaxed_in": "r²SCAN", "starting_structure": "a calculated one from the Alexandria database"}, "values": {"sites": {"Ir": {"isomer_shift_mm_per_s": -0.69, "quadrupole_splitting_mm_per_s": 1.63, "Vzz_1e21_V_per_m2": 10.1, "asymmetry": 0.53, "Vzz_axis": "along a"}}}, "ground_state": {"method": "r²SCAN", "program": "dft", "energy_above_hull_meV_per_atom": 79, "magnetic_order": "none"}, "notes_on_the_results": {"notes": ["The parameters are for atoms at rest. Velocities are for the γ ray of 73 keV. The splitting has the sign of eQVzz, for the ground level's tabulated quadrupole moment Q of +751 mb (Stone, IAEA, INDC(NDS)-0833, 2021).", "By Löwdin's projections in the DFT code, Ir's d orbitals hold 7.88 electrons, and dxy + dx²−y² − (dxz + dyz)/2 − dz² is −0.05, with z along the axis of Vzz. These counts move charge from anions to cations, so they compare only between sites with like neighbours, and to about 0.03 electron. A positive imbalance makes Vzz more positive, but uneven p orbitals, which aren't counted, often outweigh it.", "The isomer shift is against Ir metal, from the density at the nucleus by a straight line that is fitted to the measured shifts of 7 sites. So few sites make the known error itself unsure, and five of them are complex ions, which we calculated in salts of our own choice."]}, "run_times": {"this_property": ["r²SCAN single point with electric field gradients (8 atoms, 288 k-points): 15 s on 4 vCPUs (Intel Xeon).", "r²SCAN single point (8 atoms, 288 k-points): 23 s on 4 vCPUs (Intel Xeon).", "Together these used 2.5 vCPU-minutes."]}}